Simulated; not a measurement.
{"formula": "Mg4Pd2PtAg", "space_group": "R-3m", "property": "relaxed structure and formation energy", "method": {"name": "r²SCAN", "program": "our DFT code", "known_error": "On alloys and other crystals with few anions or none in our tests, it missed measured formation enthalpies by 0.05 eV per atom and volumes by 1.5% on average. Its competing phases and elements may have used any of our builds. Put on one zero, their energies agreed within 0.13 meV per atom in nine of ten, but about one magnetic run in fifty ended in another state."}, "notes": ["A learned potential took the relaxation's first steps, and DFT finished it. No distortion of lower symmetry was looked for, except any that an order of spins or orbitals brings, so the crystal may be unstable against one.", "The values with spin–orbit coupling rest on a further run, with no atom moved. All the others leave it out. In our tests on six compounds, our DFT code and VASP differed by 0.01 eV per atom on average in the coupling's effect on the formation energy.", "The hull is built from a list of measured and predicted phases of these elements, in the same method. Most of those were relaxed by a learned potential and then loosely by DFT, which in a few left the potential's cell as it was.", "In our tests the cohesive energies of 22 transition metals missed by 0.4 eV per atom on average, and a compound carries its elements' errors in proportion.", "The states at the Fermi level are averaged over about 0.1 eV.", "A label such as Mg1 counts that element's sites, in the structure's order.", "The formation energy is relative to hcp Mg, fcc Pd (ferromagnetic in r²SCAN, unlike the real metal; the moments lower that metal by about 10 meV per Pd atom), fcc Pt and fcc Ag.", "Our list of phases has no other structure of this formula, so none was compared."], "values": {"formation_energy_eV_per_atom": -0.637, "energy_above_hull_meV_per_atom": 13, "cohesive_energy_eV_per_atom": 3.59, "band_gap_eV": 0.0, "states_at_fermi_level_per_eV_per_atom": 0.31, "unenhanced_sommerfeld_coefficient_mJ_per_K2_per_mol_of_atoms": 0.74, "density_g_per_cm3": 7.86, "volume_Å3_per_atom": 16.18, "magnetic_order": "none", "formation_energy_with_spin_orbit_eV_per_atom": -0.623, "band_gap_with_spin_orbit_eV": 0.0, "states_at_fermi_level_with_spin_orbit_per_eV_per_atom": 0.32, "dimensions_of_bonding": 3, "is_polar": false, "nearest_neighbours_Å": {"Mg–Pt": 2.69, "Mg–Pd": 2.72, "Mg–Ag": 2.78}, "neighbours": {"Mg1": "1 Pt at 2.69 Å, 4 Pd (3 at 2.72 and 1 at 2.80 Å), 3 Ag at 2.78 Å and 6 Mg (3 at 3.19 and 3 at 3.27 Å)", "Mg2": "4 Pd (1 at 2.73 and 3 at 2.80 Å), 3 Pt at 2.74 Å, 1 Ag at 2.83 Å and 6 Mg (3 at 3.11 and 3 at 3.19 Å)", "Pd": "8 Mg (3 at 2.72, 1 at 2.73 and 4 at 2.80 Å), 3 Ag at 3.17 Å and 3 Pt at 3.21 Å", "Pt": "8 Mg (2 at 2.69 and 6 at 2.74 Å) and 6 Pd at 3.21 Å", "Ag": "8 Mg (6 at 2.78 and 2 at 2.83 Å) and 6 Pd at 3.17 Å"}, "lowest_mixture_of_other_formulas": [{"formula": "MgPd", "space_group": "Pm-3m", "share_of_atoms": 0.5, "formation_energy_eV_per_atom": -0.717, "structure_is_from": "the Materials Project"}, {"formula": "Mg2PtAg", "space_group": "Fm-3m", "share_of_atoms": 0.5, "formation_energy_eV_per_atom": -0.583, "structure_is_from": "the Materials Project"}], "energy_above_that_mixture_meV_per_atom": 13}, "structure": {"cell": {"a": 4.503, "c": 22.111}, "sites": [["Mg", "6c", 0, 0, 0.1218], ["Mg", "6c", 0, 0, 0.3719], ["Pd", "6c", 0, 0, 0.2484], ["Pt", "3a", 0, 0, 0], ["Ag", "3b", 0, 0, 0.5]], "relaxed_in": "r²SCAN", "before_relaxation": {"source": "a calculated one from the Alexandria database", "space_group": "R-3m", "cell": {"a": 4.551, "c": 22.234}, "sites": [["Mg", "6c", 0, 0, 0.1217], ["Mg", "6c", 0, 0, 0.3715], ["Pd", "6c", 0, 0, 0.2483], ["Pt", "3a", 0, 0, 0], ["Ag", "3b", 0, 0, 0.5]]}}, "notes_on_the_results": {"notes": ["No lower state came from starting with parallel spins."]}, "run_times": {"relaxation_and_ground_state": ["The learned potential PET-MAD, first guess at the structure, which DFT may not use (8 atoms): 11 s on 4 vCPUs (AMD EPYC).", "Our DFT code, r²SCAN single point, 5 runs (8 atoms): from 5 s (64 k-points, spin-polarised) to 10 s (864 k-points) on 4 vCPUs (AMD EPYC), summing to 39 s.", "Our DFT code, r²SCAN relaxation (8 atoms, 256 k-points, 4 steps): 13 s on 4 vCPUs (AMD EPYC).", "Our DFT code, r²SCAN single point with band energies (8 atoms, 392 k-points, bands at 180 k-points): 9 s on 16 vCPUs (AMD EPYC).", "Our DFT code, r²SCAN single point with density of states (8 atoms, 196 k-points, 1,568-point k-mesh for the density of states): 12 s on 4 vCPUs (AMD EPYC).", "Our DFT code, r²SCAN+SOC single point with density of states (8 atoms, 196 k-points, 1,568-point k-mesh for the density of states): 25 s on 16 vCPUs (AMD EPYC).", "Together these used 14 vCPU-minutes."]}}